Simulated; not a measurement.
{"formula": "Tl2Ni3Se4", "space_group": "Fmmm", "property": "relaxed structure and formation energy", "method": {"name": "r²SCAN", "program": "our DFT code", "known_error": "On compounds other than oxides and halides in our tests, it missed measured formation enthalpies by 0.06 eV per atom and volumes by 1.6% on average. Its competing phases and elements may have used any of our builds. Put on one zero, their energies agreed within 0.13 meV per atom in nine of ten, but about one magnetic run in fifty ended in another state."}, "notes": ["A learned potential took the relaxation's first steps, and DFT finished it. No distortion of lower symmetry was looked for, except any that an order of spins or orbitals brings, so the crystal may be unstable against one.", "The values with spin–orbit coupling rest on a further run, with no atom moved. All the others leave it out. In our tests on six compounds, our DFT code and VASP differed by 0.01 eV per atom on average in the coupling's effect on the formation energy.", "The hull is built from a list of measured and predicted phases of these elements, in the same method. Most of those were relaxed by a learned potential and then loosely by DFT, which in a few left the potential's cell as it was.", "In our tests the cohesive energies of 22 transition metals missed by 0.4 eV per atom on average, and a compound carries its elements' errors in proportion.", "Without spin–orbit coupling, which lowers free atoms of Tl, Pb, Bi and Po, the cohesive energy is too high.", "A label such as Ni1 counts that element's sites, in the structure's order."], "caution": "Some of these results are doubtful; see the notes after them.", "values": {"formation_energy_eV_per_atom": -0.381, "energy_above_hull_meV_per_atom": 9, "cohesive_energy_eV_per_atom": 3.52, "band_gap_eV": 0.27, "gap_is_direct": false, "least_direct_gap_eV": 0.32, "density_g_per_cm3": 7.33, "volume_Å3_per_atom": 22.68, "magnetic_order": "none", "formation_energy_with_spin_orbit_eV_per_atom": -0.348, "band_gap_with_spin_orbit_eV": 0.22, "least_direct_gap_with_spin_orbit_eV": 0.27, "dimensions_of_bonding": 3, "is_polar": false, "nearest_neighbours_Å": {"Ni–Se": 2.32, "Tl–Se": 3.49}, "neighbours": {"Tl": "8 Se (4 at 3.49, 2 at 3.54 and 2 at 3.55 Å), 6 Ni (2 at 3.51 and 4 at 3.54 Å) and 1 Tl at 3.61 Å", "Ni1": "4 Se at 2.32 Å, 4 Ni at 3.04 Å and 4 Tl at 3.51 Å", "Ni2": "4 Se at 2.33 Å, 4 Ni (2 at 3.01 and 2 at 3.04 Å) and 4 Tl at 3.54 Å", "Se": "3 Ni (1 at 2.32 and 2 at 2.33 Å) and 4 Tl (2 at 3.49, 1 at 3.54 and 1 at 3.55 Å)"}, "lowest_mixture_of_other_formulas": [{"formula": "TlNi2Se3", "space_group": "P-3m1", "share_of_atoms": 0.571, "formation_energy_eV_per_atom": -0.411, "structure_is_by_analogy": true}, {"formula": "Ni3Se2", "space_group": "R32", "share_of_atoms": 0.238, "formation_energy_eV_per_atom": -0.289, "structure_is_from": "the Materials Project"}, {"formula": "Tl2Se", "space_group": "P3", "share_of_atoms": 0.191, "formation_energy_eV_per_atom": -0.45, "structure_is_by_analogy": true}], "energy_above_that_mixture_meV_per_atom": 9}, "structure": {"cell": {"a": 6.02, "b": 10.559, "c": 12.845}, "sites": [["Tl", "8i", 0, 0, 0.3594], ["Ni", "4a", 0, 0, 0], ["Ni", "8e", 0.25, 0.25, 0], ["Se", "16m", 0, 0.1649, 0.1193]], "relaxed_in": "r²SCAN", "before_relaxation": {"source": "a calculated one from the Alexandria database", "space_group": "Fmmm", "cell": {"a": 6.081, "b": 10.612, "c": 12.997}, "sites": [["Tl", "8i", 0, 0, 0.3614], ["Ni", "4a", 0, 0, 0], ["Ni", "8e", 0.25, 0.25, 0], ["Se", "16m", 0, 0.1654, 0.1188]]}}, "notes_on_the_results": {"notes": ["With a gap as narrow as this crystal's, r²SCAN can put the wrong valley lowest, as it does in Ge.", "Through its 8 Se, Tl shares faces with 2 Tl, edges with 8 Tl and 7 Ni, and corners with 10 Ni. Through its 4 Se, Ni1 shares edges with 6 Tl and 4 Ni, and corners with 4 Tl. Through its 4 Se, Ni2 shares edges with 4 Tl and 4 Ni, and corners with 8 Tl.", "The formation energy is relative to hcp Tl, ferromagnetic fcc Ni and trigonal Se.", "Learned potentials relaxed some other structures of this formula and put them higher, and DFT didn't calculate them. The nearest is in space group P2/c, and is estimated to lie about 60 meV per atom higher.", "The relaxed crystal is itself among the listed phases, one from Alexandria.", "No lower state came from starting with parallel spins.", "The band gap is indirect, from a point near k = (0.64, 0, 0) to a point near k = (0.35, 1, 0.39). At their nearest, the two edges' k-points lie 0.30 Å⁻¹ apart. The least direct gap lies at a point near k = (0.34, 1, 0.42). Here k is in the reciprocal axes of the conventional cell.", "Spin–orbit coupling changes the gap by at most a third, and on average narrows the direct gaps by under a third of the least one, so the bands are taken not to be inverted by it.", "Without spin–orbit coupling, a narrow gap in r²SCAN of a compound of Sb, Te, Hg or Tl can be too wide as well as too narrow."]}, "run_times": {"relaxation_and_ground_state": ["The learned potential PET-OMat, first guess at the structure, which DFT may not use (9 atoms): 12 s on 4 vCPUs (AMD EPYC).", "Our DFT code, r²SCAN single point, 6 runs (9 atoms): from 4 s (4×4×4 k-mesh, light settings) to 15 s (48 k-points, spin-polarised) on 4 vCPUs, summing to 48 s.", "Our DFT code, r²SCAN relaxation (9 atoms, 5×5×5 k-mesh, 7 steps): 29 s on 4 vCPUs (Intel Xeon).", "Our DFT code, r²SCAN relaxation (9 atoms, 6×6×6 k-mesh, 2 steps): 11 s on 16 vCPUs (Intel Xeon).", "Our DFT code, r²SCAN single point with band energies (9 atoms, 5×5×5 k-mesh, bands at 146 k-points): 13 s on 16 vCPUs (Intel Xeon).", "Our DFT code, r²SCAN single point with band energies (9 atoms, 5×5×5 k-mesh, bands at 22 k-points): 12 s on 4 vCPUs (Intel Xeon).", "Our DFT code, r²SCAN+SOC single point with band energies, 2 runs (9 atoms, 4×4×4 k-mesh): 7 s (bands at 13 k-points) and 8 s (with a search for the band edges over many further k-points) on 16 vCPUs (Intel Xeon).", "Together these used 17 vCPU-minutes."]}}